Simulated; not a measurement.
{"formula": "CoSb3(PO4)6", "space_group": "P1", "property": "orbital make-up of the electronic states", "method": {"name": "r²SCAN+U (U = 2.3 eV on Co), with Löwdin's projections of the states", "program": "our DFT code", "known_error": "In our tests on eleven compounds of Cr to Ni, VASP's U, which acts on other orbitals than our DFT code's, gave the d states 1 to 9 points more of the valence edge, in one made the lowest empty state another band's, and moved the d states' centre up by up to 0.4 eV and the anion's p down by up to 0.6 in the five where those were compared, while another choice of orbitals often changes a share by 10 to 60% of itself."}, "notes": ["Our DFT code projects the states on free atoms' orbitals, made orthogonal by Löwdin's method, and our own script averages over energy, so counts and shares are approximate.", "A shell's centre is the mean energy of the middle 80% of its filled states, over all its element's atoms, and its marks are the means around their 10% and 90% points. Its count includes its share of the bonds, so a formally empty shell has one too.", "What a shell has below the lowest energy that is counted, as in the 2s bands of N, O and F, is left out, so its count can be short.", "Energies are from the valence-band top, and states are counted down to −12 eV, or −17 for Sb 5s. A shell may have gaps between its marks, so its centre is a mean and needn't be a level. Weight in a distant band can pull a mark far out, and the centre too.", "The U lowers the filled states of the shell that it acts on and raises the empty ones, so these figures depend on its size.", "The shares of the highest filled and the lowest empty state are means over any states that are degenerate with them. Those within 0.3 eV can differ, since a flatter band nearby can outweigh that state.", "The rest of the states lies in shells that aren't named, such as most elements' outer s, or in no orbital, as between the atoms. Most metals' empty p shells aren't projected on, so their neighbours' counts and shares take in part of that weight.", "These states are calculated without spin–orbit coupling, which would split Sb 5p.", "The remaining notes are on the crystal's structure and ground state.", "In our tests on oxides, the gap in r²SCAN with a U missed measured ones by 0.5 eV on average, and was about as often too wide as too narrow.", "r²SCAN+U can choose the wrong magnetic order, or give one to a crystal that really has none.", "With a U, an order of the d orbitals can distort a crystal far more than it really does."], "caution": "The crystal's structure or ground state is in some doubt; see the notes after the results.", "values": {"filled_shells": {"Co 3d": {"electrons_per_atom": 6.7, "centre_eV": -4.57, "lower_mark_eV": -7.1, "upper_mark_eV": -0.9}, "Sb 5s": {"electrons_per_atom": 0.7, "centre_eV": -10.41, "lower_mark_eV": -11.6, "upper_mark_eV": -5.1}, "Sb 5p": {"electrons_per_atom": 1.1, "centre_eV": -7.05, "lower_mark_eV": -9.2, "upper_mark_eV": -3.1}, "P 3p": {"electrons_per_atom": 1.1, "centre_eV": -5.42, "lower_mark_eV": -8.3, "upper_mark_eV": -2.3}, "O 2p": {"electrons_per_atom": 5.1, "centre_eV": -3.08, "lower_mark_eV": -7.6, "upper_mark_eV": -0.6}}, "shares_within_0.3_eV_of_the_valence_band_top_percent": {"O 2p": 90, "Co 3d": 7, "P 3p": 1, "the rest": 2}, "shares_within_0.3_eV_of_the_conduction_band_bottom_percent": {"Co 3d": 85, "O 2p": 12, "P 3p": 1, "the rest": 1}, "shares_of_the_highest_filled_state_percent": {"O 2p": 80, "Co 3d": 17, "P 3p": 1, "the rest": 2}, "shares_of_the_lowest_empty_state_percent": {"Co 3d": 84, "O 2p": 12, "P 3p": 1, "Sb 5s": 1, "the rest": 2}, "other_spins_edge_below_the_valence_band_top_eV": 0.1, "other_spins_edge_above_the_conduction_band_bottom_eV": 1.48, "top_and_bottom_have_opposite_spins": false}, "structure": {"cell": {"a": 8.265, "b": 8.278, "c": 8.822, "alpha": 62.26, "beta": 62.41, "gamma": 60.1}, "sites": [["Co", "1a", 0, 0, 0], ["Sb", "1a", 0.2821, 0.2871, 0.1467], ["Sb", "1a", 0.4911, 0.4931, 0.5239], ["Sb", "1a", 0.7901, 0.7913, 0.6279], ["P", "1a", 0.1003, 0.3912, 0.8227], ["P", "1a", 0.1744, 0.8962, 0.3225], ["P", "1a", 0.39, 0.6865, 0.8244], ["P", "1a", 0.6044, 0.1767, 0.3237], ["P", "1a", 0.6834, 0.1034, 0.8255], ["P", "1a", 0.8945, 0.6049, 0.3224], ["O", "1a", 0.014, 0.2609, 0.8416], ["O", "1a", 0.0294, 0.3946, 0.3133], ["O", "1a", 0.1266, 0.3526, 0.0006], ["O", "1a", 0.1456, 0.9428, 0.1495], ["O", "1a", 0.2594, 0.885, 0.8424], ["O", "1a", 0.2615, 0.0317, 0.3073], ["O", "1a", 0.3027, 0.3602, 0.6757], ["O", "1a", 0.3185, 0.6826, 0.3728], ["O", "1a", 0.3521, 0.5205, 0.0003], ["O", "1a", 0.36, 0.6647, 0.6743], ["O", "1a", 0.3951, 0.2624, 0.3115], ["O", "1a", 0.5176, 0.1308, 0.0005], ["O", "1a", 0.6089, 0.6504, 0.7783], ["O", "1a", 0.6135, 0.982, 0.481], ["O", "1a", 0.6231, 0.3218, 0.374], ["O", "1a", 0.6531, 0.9644, 0.7778], ["O", "1a", 0.6638, 0.3028, 0.6756], ["O", "1a", 0.6802, 0.6245, 0.3726], ["O", "1a", 0.7565, 0.1493, 0.1517], ["O", "1a", 0.8808, 0.0187, 0.8486], ["O", "1a", 0.923, 0.6176, 0.4785], ["O", "1a", 0.9442, 0.7533, 0.1486], ["O", "1a", 0.967, 0.6109, 0.7743], ["O", "1a", 0.979, 0.9266, 0.4774]], "relaxed_in": "r²SCAN+U (U = 2.3 eV on Co)", "starting_structure": "a calculated one from the Alexandria database"}, "ground_state": {"method": "r²SCAN+U", "program": "our DFT code", "energy_above_hull_meV_per_atom": 0, "magnetic_order": "ferromagnetic", "kind_of_order_is_decided_in_this_method": false}, "notes_on_the_results": {"notes": ["The remaining notes are on the crystal's structure and ground state.", "The crystal's structure is within 0.1 Å of space group R3.", "The crystal's relaxation began in space group R3 with 34 atoms in the primitive cell, and didn't keep that symmetry.", "The magnetic order is undecided, since the lowest states are too close to rank with confidence. The spins lie 8.3 Å or more apart and hardly couple, so they would be paramagnetic at all but the lowest temperatures.", "The electrons with a U may settle in several states, and this is the lowest that a search found in this cell."]}, "run_times": {"this_property": ["Our DFT code, r²SCAN+U single point with density of states (34 atoms, 4×4×4 k-mesh, 8×8×8 k-mesh for the density of states, spin-polarised): 9.1 min on 16 vCPUs (AMD EPYC)."]}}